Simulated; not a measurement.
{"formula": "GaP", "space_group": "P6_3mc", "property": "point defect", "of": {"defect": "Si on P's site"}, "method": {"name": "HSE06 supercell at one k-point, with the atoms held where r²SCAN left them after a search in PBEsol, and corrected for its size", "program": "VASP 6.6.1, with our DFT code for the band gap and the permittivities, and pydefect 0.10.1 for the correction", "known_error": "Only two deep acceptors' levels were checked, which were 0.06 and 0.13 eV deeper than measured."}, "notes": ["Charges from +3 to −1 were calculated, in a supercell of 48 atoms whose images lie 10.0 Å apart. There, at one mean-value k-point, away from Γ, VASP relaxed 14 defect structures with PBEsol, and then, with r²SCAN, the best at each charge that the defect held. A relaxation stops, often at its first step in the second functional, once it is predicted to gain under 4 meV more in the first or 8 meV in the second, and that gain is counted. One that runs out of steps may have up to 50 meV left. The size correction (after Kumagai and Oba) uses a static permittivity of 10.9 to 11.6 by axis.", "Only the nearest neighbours are listed, so longer bonds may be left out.", "The remaining notes are on the crystal's structure and ground state.", "The gap in r²SCAN is typically 20 to 30% too narrow, by our tests."], "caution": "Some of these results are doubtful; see the notes after them.", "structure": {"cell": {"a": 3.844, "c": 6.334}, "sites": [["Ga", "2b", "1/3", "2/3", 0], ["P", "2b", "1/3", "2/3", 0.3739]], "relaxed_in": "r²SCAN", "starting_structure": "a calculated one from the Open Quantum Materials Database"}, "values": {"host_band_gap_eV": 2.17, "stable_charges": [0, -1], "transition_levels": [{"charges": "0/-1", "above_valence_band_eV": null, "below_conduction_band_eV": null}]}, "ground_state": {"method": "r²SCAN", "program": "our DFT code", "energy_above_hull_meV_per_atom": 10, "magnetic_order": "none"}, "notes_on_the_results": {"notes": ["VASP then ran HSE06 on three of the defect's structures and on the perfect cell, with the atoms held. Those are the states that were stable in r²SCAN or might become so, and the hybrid hasn't tested any other charge. The valence-band top is the perfect cell's highest level, moved by r²SCAN's step from its k-point to the true top, and the gap of 2.2 eV is HSE06's by our DFT code.", "A carrier is widely spread in the hybrid. In so small a cell its exchange with itself and the size correction then make its level too deep, so that isn't settled. In our tests such acceptors came out 0.15 to 0.35 eV deeper than measured.", "As the Fermi level rises through the gap, the defect's charge goes from 0 to −1. (0/−1) isn't settled, and came out 0.22 eV above the valence-band top and 1.95 eV below the conduction-band bottom. No positive state was found to be stable in the gap (though the crossing (+1/0) lies only 0.10 eV inside the valence band).", "Counting from the valence-band top, the study from r²SCAN's energies, in the same gap, has (0/−1) shallow, about 0.059 eV from the valence-band top by a hydrogen-like model.", "At a charge of −1, it has 4 Ga at 2.35 Å, where P had 4 Ga at 2.36 Å. At a charge of 0, with one unpaired electron and 36% of the atoms' spin on one Si, one Ga and two P, it has 4 Ga at 2.35 to 2.40 Å, where P had 4 Ga at 2.36 Å.", "At a charge of 0 a carrier has a wide orbital, which in so small a cell gains up to 0.13 eV too much by exchange with itself, so it may be bound that much less.", "The remaining notes are on the crystal's structure and ground state.", "The crystal lies 10 meV per atom above another structure of this formula, a measured one (COD 9008846) in space group F-43m."]}, "run_times": {"this_property": ["Our DFT code, r²SCAN single point (4 atoms, 144 k-points): 5 s on 4 vCPUs (Intel Xeon Platinum 8375C).", "Our DFT code, HSE06 single point with band energies (4 atoms, 144 k-points, bands at 2 k-points): 13 s on 16 vCPUs (AMD EPYC).", "Our DFT code, r²SCAN single point with band energies (4 atoms, 320 k-points, bands at 4 k-points): 5 s on 4 vCPUs (AMD EPYC).", "Our DFT code, r²SCAN DFPT Γ-point phonons, permittivity and Born charges with their ground state (4 atoms, 245 k-points, 600-point k-mesh for the density and further k-points of its own for the field's response): 34 s on 4 vCPUs (AMD EPYC).", "pydefect, finite-size charge corrections, 18 runs: 2 to 3 s each on 4 vCPUs (AMD EPYC), summing to 43 s.", "Its runs, timed or not, include those on the perfect crystal, and the semilocal search for the defect's structures."]}}